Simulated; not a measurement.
{"material": "amorphous SiO₂/largely crystalline HfO₂ with an oxide layer of 50% Ta and 50% Y", "family": "dipole layers between amorphous silica and largely crystalline hafnia", "design": {"dopant": "Y", "codopant": "Ta", "share": 50}, "added_cations_1e14_per_cm2": {"Ta": 3.63, "Y": 3.63}, "method": "Learned potentials made this structure. NEP89 quenched the two films, and PET-MAD relaxed them, and then, with every mass set to 25 u, melted the middle of the stack at 5000 K, held it at 3200 K for 4.5 ps, cooled it to 1400 K in 9 ps and then to 100 K, and relaxed it. r²SCAN at 500 eV (PAW, Γ point, dipole correction) then relaxed it for up to 12 steps, towards 0.12 eV/Å. Atoms tagged 0 stayed where the potentials put them, and those tagged 2 moved as one body. The undoped stacks' and crystalline oxides' values were calculated beforehand in the DFT code, with the same PAW files. A threshold shift is the vacuum step of a blank, which is the same stack with a layer of HfO₂, less this stack's.", "check_against_measurements": "This method missed its check: for six elements, differences between mean shifts were 0.32 V off, where 0.25 was allowed and predicting no change gives 0.44. That supports a large change's direction, and not its size. The other quantities are unchecked. Measured with Y alone, in other stacks: −0.14 V for 0.1 nm of its oxide, and −0.22 V for 0.7 nm (Zheng et al., IEEE Transactions on Electron Devices, 2022).", "limits": "There is no silicon channel, gate metal or fixed charge, and the layer was put at the interface by hand. The potentials have no explicit long-range electrostatics. PET-MAD's energies favour large dipoles more than r²SCAN's do, so it probably exaggerates differences between layers. The slab's free faces can set its gap. The melt's height is fixed by an assumed volume for each oxide, which the added thickness mostly repeats.", "note": "This is one small glass. Its step scatters from glass to glass by 0.6 to 1.2 V, depending on the layer, so only the mean of many is a prediction. A state's shares are as the DFT code divides it among the atoms, and another division would give other shares.", "zero_of_the_shifts": "The blank only adds HfO₂ to HfO₂, which should shift nothing, yet its vacuum step lies 0.26 ± 0.05 V from that of the stack with no layer, for an unknown cause. So the zero of these shifts is unsure by about that much, and those from the blank were mostly more negative than the measured ones. This layer's mean shift is negative from the blank and positive from the stack with no layer, so the calculation doesn't show which way it moves a threshold.", "threshold_shift_of_all_cells_V": {"mean": -0.255, "standard_error": 0.076, "cells": 125, "mean_from_the_stack_with_no_layer": 0.014}, "r2SCAN": {"vacuum_step_hafnia_less_silica_eV": -1.76, "slab_gap_eV": 3.891, "highest_filled_state_shares": {"O": 0.95, "Si": 0.03, "Hf": 0.01, "Y": 0.01, "Ta": 0.0}, "lowest_empty_state_shares": {"O": 0.34, "Si": 0.0, "Hf": 0.07, "Y": 0.01, "Ta": 0.57}, "threshold_shift_V": 1.213, "largest_force_left_eV_per_angstrom": 0.045, "dopants": {"Ta": {"effective_coordination_number": 4.49, "oxygen_bond_angstrom": 1.896, "share_of_its_oxygens_on_Si": 0.06, "share_of_its_oxygens_on_Hf": 0.5}, "Y": {"effective_coordination_number": 4.88, "oxygen_bond_angstrom": 2.27, "share_of_its_oxygens_on_Si": 0.28, "share_of_its_oxygens_on_Hf": 0.5}}, "Si_O_Si_bridges": 46, "oxygens_on_one_Si": 5, "O_O_bonds": 0}, "structure_from_the_learned_potentials": {"cell_angstrom": [10.5, 10.5, 30.0], "elements": "O O Si Si O O O O O Si O O O Si Si Si O O Si O Si O O Si O Si O Si O O O O O O O Si Si O Si O Si Si Si O O O Si Si O Si O O O O Si O O Si O O O O O O Si O O O O O Si O Hf O O O O Hf Hf Hf O O O O O Hf O Hf O Hf O O O O Hf Hf O O Hf O O O Hf Hf Hf O O O O Hf O O Hf O O Hf Hf O O O O O O O O Hf O Hf O O O O Hf O O O Hf Hf O Hf O O Hf O O O Y Y O O Y Ta O O Ta O O Y O O O O O Ta Ta O O O", "tags": "010111000101001111101011001110110110000000100001010000011011101101010011221212221111212121112222121211121222112221121122122111121112122122211212111111111111111111111111", "positions_angstrom": [[4.548, 9.423, 6.499], [9.859, 3.478, 9.556], [1.286, 8.733, 9.108], [0.369, 2.274, 10.03], [4.838, 2.026, 13.091], [3.763, 0.905, 11.121], [8.358, 1.677, 8.67], [8.595, 7.397, 7.963], [8.01, 4.345, 7.775], [4.047, 6.353, 10.434], [7.079, 8.586, 6.01], [10.168, 1.065, 10.825], [4.397, 6.359, 8.886], [4.321, 5.8, 7.39], [3.888, 8.274, 12.582], [3.679, 0.658, 12.865], [9.058, 9.046, 10.16], [5.47, 4.514, 13.623], [8.342, 5.534, 11.699], [0.946, 1.65, 8.652], [9.333, 7.562, 9.438], [2.76, 8.645, 8.421], [5.975, 1.48, 9.932], [4.23, 3.438, 13.783], [8.089, 6.135, 5.784], [7.242, 4.876, 6.43], [8.002, 0.376, 11.995], [4.369, 1.892, 10.02], [2.271, 8.344, 12.864], [6.336, 0.711, 5.528], [3.98, 7.862, 11.007], [2.691, 5.5, 10.765], [6.229, 2.314, 7.567], [4.521, 9.724, 12.9], [2.953, 3.909, 12.886], [0.662, 1.818, 7.041], [0.393, 9.435, 6.434], [3.767, 2.085, 8.501], [6.037, 2.273, 5.969], [2.039, 2.406, 6.465], [8.977, 3.139, 8.239], [6.831, 1.205, 8.568], [1.384, 9.545, 12.152], [0.237, 0.528, 6.135], [6.647, 10.227, 7.947], [4.456, 2.57, 5.829], [3.451, 2.866, 7.084], [9.304, 10.237, 11.317], [1.895, 8.942, 5.992], [2.774, 3.955, 11.262], [9.952, 2.892, 6.956], [6.951, 3.549, 5.458], [3.434, 4.455, 7.366], [9.718, 8.455, 5.84], [8.378, 7.651, 6.376], [4.152, 3.388, 10.614], [1.507, 3.046, 10.881], [3.227, 8.516, 6.847], [10.288, 9.498, 12.418], [9.734, 5.592, 12.611], [2.021, 0.416, 12.716], [3.613, 6.975, 6.519], [3.346, 1.378, 17.442], [5.263, 5.668, 11.254], [6.135, 9.835, 6.449], [8.657, 6.411, 10.373], [0.512, 7.299, 9.285], [7.255, 6.324, 12.713], [0.296, 9.447, 8.047], [5.799, 5.492, 6.824], [5.688, 5.914, 12.784], [1.524, 9.439, 10.525], [1.517, 0.111, 23.012], [5.352, 8.865, 22.533], [9.197, 10.266, 20.228], [0.149, 0.115, 24.485], [6.579, 7.109, 20.907], [9.354, 1.86, 24.113], [1.517, 7.111, 23.011], [9.354, 8.859, 24.115], [1.503, 10.361, 16.767], [3.8, 3.142, 15.283], [1.028, 9.015, 18.776], [3.422, 0.74, 14.653], [5.397, 7.114, 24.491], [7.85, 7.029, 18.876], [8.209, 0.11, 24.541], [5.3, 5.4, 20.399], [2.629, 1.861, 22.729], [0.124, 5.493, 20.323], [6.036, 1.393, 18.452], [6.25, 0.142, 20.807], [0.15, 7.114, 24.486], [8.209, 3.611, 24.54], [4.102, 8.86, 24.116], [6.766, 7.111, 23.017], [1.453, 3.699, 20.855], [0.102, 5.367, 22.528], [2.334, 0.127, 18.83], [7.877, 1.861, 22.729], [4.406, 6.99, 19.604], [0.909, 1.784, 18.909], [8.08, 3.83, 19.106], [1.517, 3.611, 23.012], [5.253, 8.726, 20.426], [8.208, 7.11, 24.542], [5.398, 0.113, 24.49], [7.878, 5.362, 22.728], [5.695, 9.426, 16.167], [5.289, 1.938, 20.258], [7.88, 8.86, 22.729], [5.398, 3.613, 24.492], [4.101, 5.36, 24.118], [0.964, 7.243, 16.676], [6.633, 8.816, 18.993], [4.102, 1.86, 24.118], [7.662, 0.11, 18.853], [8.367, 3.288, 17.155], [0.103, 8.865, 22.529], [5.351, 5.366, 22.534], [3.366, 1.539, 20.027], [0.149, 3.612, 24.484], [2.957, 3.612, 24.54], [9.289, 7.225, 20.386], [1.233, 0.08, 20.877], [10.179, 1.68, 20.473], [6.548, 3.541, 20.822], [6.766, 0.11, 23.018], [9.49, 3.741, 20.555], [9.758, 9.194, 15.333], [1.296, 7.107, 20.95], [2.957, 0.111, 24.54], [2.142, 1.761, 15.88], [0.102, 1.866, 22.527], [2.63, 8.861, 22.725], [4.252, 3.87, 19.633], [9.353, 5.361, 24.114], [6.766, 3.611, 23.017], [5.351, 1.866, 22.534], [2.392, 3.255, 19.135], [6.684, 5.309, 18.984], [2.956, 7.111, 24.539], [0.078, 8.761, 20.492], [2.629, 5.361, 22.727], [9.254, 5.458, 18.68], [4.755, 7.126, 13.405], [7.209, 2.255, 12.675], [4.786, 7.823, 17.402], [8.402, 1.872, 19.481], [8.7, 6.453, 15.232], [7.718, 8.453, 15.757], [9.632, 5.151, 14.426], [0.096, 1.872, 15.572], [3.489, 6.15, 16.658], [1.819, 5.501, 16.871], [8.726, 3.494, 14.369], [1.977, 3.556, 17.088], [5.246, 1.011, 16.125], [3.952, 9.452, 19.033], [7.819, 4.028, 11.589], [8.354, 0.483, 17.0], [6.771, 7.071, 17.107], [0.821, 5.028, 15.229], [0.204, 8.923, 16.858], [8.747, 2.023, 15.881], [7.134, 1.559, 14.879], [1.555, 5.303, 18.793], [8.996, 8.512, 17.801]]}, "structure_after_r2SCAN": {"cell_angstrom": [10.5, 10.5, 30.0], "elements": "O O Si Si O O O O O Si O O O Si Si Si O O Si O Si O O Si O Si O Si O O O O O O O Si Si O Si O Si Si Si O O O Si Si O Si O O O O Si O O Si O O O O O O Si O O O O O Si O Hf O O O O Hf Hf Hf O O O O O Hf O Hf O Hf O O O O Hf Hf O O Hf O O O Hf Hf Hf O O O O Hf O O Hf O O Hf Hf O O O O O O O O Hf O Hf O O O O Hf O O O Hf Hf O Hf O O Hf O O O Y Y O O Y Ta O O Ta O O Y O O O O O Ta Ta O O O", "tags": "010111000101001111101011001110110110000000100001010000011011101101010011221212221111212121112222121211121222112221121122122111121112122122211212111111111111111111111111", "positions_angstrom": [[4.548, 9.423, 6.499], [9.869, 3.476, 9.552], [1.286, 8.733, 9.108], [0.373, 2.271, 10.03], [4.916, 1.967, 12.954], [3.783, 0.834, 11.045], [8.358, 1.677, 8.67], [8.595, 7.397, 7.963], [8.01, 4.345, 7.775], [4.052, 6.305, 10.427], [7.079, 8.586, 6.01], [10.17, 1.066, 10.826], [4.397, 6.359, 8.886], [4.321, 5.8, 7.39], [3.923, 8.22, 12.541], [3.773, 0.587, 12.77], [9.096, 9.029, 10.142], [5.554, 4.456, 13.545], [8.365, 5.488, 11.61], [0.946, 1.65, 8.652], [9.344, 7.554, 9.42], [2.76, 8.645, 8.421], [5.999, 1.504, 9.939], [4.348, 3.353, 13.716], [8.089, 6.135, 5.784], [7.242, 4.876, 6.43], [8.015, 0.297, 11.941], [4.381, 1.876, 9.999], [2.315, 8.334, 12.872], [6.336, 0.711, 5.528], [3.963, 7.812, 10.976], [2.704, 5.458, 10.798], [6.229, 2.314, 7.567], [4.609, 9.654, 12.772], [3.013, 3.824, 12.902], [0.662, 1.818, 7.041], [0.393, 9.435, 6.434], [3.767, 2.085, 8.501], [6.037, 2.273, 5.969], [2.039, 2.406, 6.465], [8.977, 3.139, 8.239], [6.831, 1.205, 8.568], [1.427, 9.534, 12.147], [0.237, 0.528, 6.135], [6.647, 10.227, 7.947], [4.456, 2.57, 5.829], [3.451, 2.866, 7.084], [9.344, 10.205, 11.29], [1.895, 8.942, 5.992], [2.786, 3.912, 11.283], [9.952, 2.892, 6.956], [6.951, 3.549, 5.458], [3.434, 4.455, 7.366], [9.718, 8.455, 5.84], [8.378, 7.651, 6.376], [4.152, 3.355, 10.615], [1.504, 3.021, 10.911], [3.227, 8.516, 6.847], [10.333, 9.496, 12.403], [9.803, 5.494, 12.439], [2.092, 0.403, 12.69], [3.613, 6.975, 6.519], [3.482, 1.302, 17.31], [5.299, 5.635, 11.206], [6.135, 9.835, 6.449], [8.638, 6.403, 10.314], [0.512, 7.299, 9.285], [7.312, 6.284, 12.665], [0.296, 9.447, 8.047], [5.799, 5.492, 6.824], [5.745, 5.868, 12.728], [1.544, 9.432, 10.522], [1.754, -0.061, 22.746], [5.588, 8.693, 22.267], [9.422, 10.1, 19.969], [0.385, -0.058, 24.219], [6.802, 6.932, 20.644], [9.591, 1.688, 23.846], [1.753, 6.939, 22.745], [9.591, 8.687, 23.849], [1.693, 10.225, 16.576], [4.029, 2.984, 15.222], [1.26, 8.819, 18.538], [3.596, 0.617, 14.538], [5.634, 6.942, 24.225], [8.071, 6.852, 18.607], [8.445, -0.062, 24.275], [5.531, 5.227, 20.119], [2.866, 1.689, 22.462], [0.372, 5.313, 20.05], [6.237, 1.25, 18.229], [6.486, -0.025, 20.551], [0.386, 6.942, 24.22], [8.445, 3.439, 24.273], [4.338, 8.687, 23.85], [7.002, 6.939, 22.751], [1.698, 3.53, 20.584], [0.338, 5.194, 22.262], [2.543, -0.052, 18.643], [8.114, 1.689, 22.463], [4.67, 6.819, 19.302], [1.111, 1.611, 18.669], [8.308, 3.667, 18.873], [1.753, 3.439, 22.746], [5.495, 8.56, 20.154], [8.445, 6.938, 24.276], [5.634, -0.059, 24.224], [8.114, 5.19, 22.462], [5.899, 9.309, 15.974], [5.488, 1.784, 20.029], [8.116, 8.688, 22.463], [5.634, 3.441, 24.225], [4.338, 5.188, 23.851], [1.201, 7.093, 16.421], [6.878, 8.654, 18.744], [4.338, 1.688, 23.852], [7.87, -0.036, 18.62], [8.594, 3.12, 16.934], [0.339, 8.693, 22.263], [5.588, 5.194, 22.268], [3.581, 1.366, 19.83], [0.385, 3.44, 24.218], [3.193, 3.44, 24.273], [9.508, 7.038, 20.132], [1.468, -0.105, 20.618], [10.398, 1.521, 20.219], [6.781, 3.384, 20.567], [7.003, -0.062, 22.752], [9.721, 3.573, 20.312], [9.971, 9.041, 15.11], [1.522, 6.935, 20.688], [3.193, -0.062, 24.274], [2.266, 1.604, 15.708], [0.338, 1.694, 22.26], [2.867, 8.689, 22.459], [4.484, 3.687, 19.369], [9.59, 5.189, 23.848], [7.002, 3.439, 22.751], [5.587, 1.694, 22.267], [2.624, 3.064, 18.845], [6.912, 5.134, 18.71], [3.192, 6.938, 24.272], [0.277, 8.575, 20.232], [2.866, 5.189, 22.461], [9.485, 5.284, 18.422], [4.79, 7.062, 13.357], [7.25, 2.198, 12.525], [4.985, 7.66, 17.119], [8.634, 1.711, 19.229], [8.909, 6.307, 15.088], [7.918, 8.342, 15.535], [9.795, 5.009, 14.24], [0.24, 1.694, 15.317], [3.708, 5.961, 16.372], [2.031, 5.344, 16.597], [8.872, 3.355, 14.169], [2.086, 3.394, 16.841], [5.413, 0.909, 15.987], [4.179, 9.291, 18.786], [7.805, 4.003, 11.469], [8.524, 0.304, 16.747], [6.967, 6.929, 16.859], [1.014, 4.885, 14.968], [0.418, 8.756, 16.627], [8.897, 1.872, 15.637], [7.227, 1.469, 14.709], [1.794, 5.142, 18.527], [9.229, 8.335, 17.569]]}, "run_times": ["melt and quench of 2 cells with the learned potential PET-MAD, 64 runs (168 atoms): 2,266 to 6,217 s each on 4 vCPUs (AMD EPYC, Intel Xeon).", "r²SCAN relaxation, 128 runs (168 atoms): 132 to 744 s each on 16 vCPUs (AMD EPYC, Intel Xeon).", "HSE06 single point, 4 runs (168 atoms): 416 to 631 s each on 16 vCPUs (AMD EPYC)."]}